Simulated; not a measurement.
{"material": "amorphous Zr₃₀Hf₂₅Si₂₅Mg₂₀ oxide", "family": "amorphous high-κ oxides", "design": {"base": "Zr", "second": "Si", "second_percent": 25, "third": "Mg", "third_percent": 20, "fourth": "Hf", "fourth_percent": 25, "nitrogen": 0}, "nominal_atomic_percent": {"Hf": 8.93, "Mg": 7.14, "O": 64.29, "Si": 8.93, "Zr": 10.71}, "method": "One cell of this glass, which learned potentials quenched from the melt and DFT then relaxed. One cell's values scatter about the glass's. Springs kept the hot anions from pairing. So fast a quench leaves more disorder than a real glass has, and the composition may really crystallise or unmix. VASP then calculated the cells in r²SCAN+rVV10 at one k-point, without spin. A cell counts as relaxed if no force is over 0.15 eV/Å. A learned potential proposes how the ions follow a strain or a field, and directions in which it slides are pinned. That can leave one cell's modulus a fifth too high. The moduli are Voigt's averages, an upper bound. Neighbours are counted within 1.32 times the cation's usual distance to its three nearest anions, and their means are over the cations. The mean bond length averages each kind of bond's median. The formation energy is from the elements' crystals and molecules, whose runs had their own cutoff and k-meshes, with no correction. The electrons' responses are plain r²SCAN's. The spectrum is of independent electrons on a finer mesh, with the empty bands raised by HSE06's shift. Tauc's line is fitted where α is 30,000 to 200,000 per cm, and no gap is given where it ends well below the cells' lowest transitions. The index is at 633 nm, from ε∞ in a finite field, with that spectrum's dispersion.", "check_against_measurements": {"summary": "Against measurements on dense films and bulk glasses of oxides and oxynitrides, this method's mean error, and its root-mean-square error in a change, were: density 1% low and 5% (45 cases); Young's modulus 18% low and 21% (29 cases); index 1% high and 3% (34 cases); dielectric constant κ 3% low and 37% (76 cases); Tauc gap 13% low and 23% (31 cases, and 1 with no value). Over amorphous materials of all sorts, they were 1% high and 2% for 50 bond lengths, and 1% high and 13% for 53 coordination numbers. No formation energy or thermal conductivity was compared.", "properties": {"density": {"bar": "met", "least_change_taken_as_resolved": "12%"}, "Young's modulus": {"bar": "missed, with an error in a change of 21% (23% among films), against a bar of 11% and 64% for predicting no change", "least_change_taken_as_resolved": "26%"}, "refractive index": {"bar": "missed, with an error in a change of 4.1% among films, against a bar of 3.5% and 19% for predicting no change", "least_change_taken_as_resolved": "7%"}, "dielectric constant κ": {"bar": "missed, with an error in a change of 37% (45% among films), against a bar of 15% and 90% for predicting no change", "least_change_taken_as_resolved": "57%"}, "Tauc gap": {"bar": "missed, with an error in a change of 23%, against a bar of 9% and 39% for predicting no change", "least_change_taken_as_resolved": "26%"}, "mean bond length": {"bar": "missed, with an error in a change of 2.7% among films, against a bar of 2% and 22% for predicting no change", "least_change_taken_as_resolved": "4%"}, "mean coordination number": {"bar": "missed, with an error in a change of 13% (15% among films), against a bar of 10% and 69% for predicting no change", "least_change_taken_as_resolved": "17%"}}}, "known_limit": "In the comparison with measurements, five of nine films with much La or Zr had a calculated κ of 1.6 to 1.8 times the measured one, though two of LaLuO₃ had a third too little. So a rise in κ that comes from adding either may not be real.", "atoms_in_the_cell": {"Hf": 9, "Mg": 8, "O": 66, "Si": 9, "Zr": 11}, "density_g_per_cm3": 5.34, "youngs_modulus_gpa": 135.184, "mean_coordination": 5.541, "mean_bond_length_angstrom": 2.021, "formation_energy_ev_per_atom": -3.374, "bulk_modulus_gpa": 98.882, "shear_modulus_gpa": 53.132, "failures": [], "structure_from_the_learned_potential": {"cubic_cell_side_angstrom": 10.877, "positions_angstrom": {"Hf": [[8.013, 4.268, 8.675], [8.803, 8.239, 9.141], [2.87, 3.795, 3.279], [7.051, 1.336, 6.794], [1.729, 4.026, 10.846], [8.37, 6.032, 3.077], [8.963, 0.69, 9.404], [2.283, 2.314, 8.182], [7.371, 10.48, 1.099]], "Mg": [[9.644, 5.94, 0.344], [3.398, 1.361, 4.89], [8.83, 0.179, 3.632], [3.709, 6.437, 1.773], [4.434, 9.804, 0.118], [8.949, 5.809, 6.146], [2.397, 1.404, 1.253], [8.124, 3.077, 0.692]], "O": [[4.333, 3.209, 4.707], [6.944, 7.344, 9.608], [1.84, 8.94, 10.266], [7.052, 4.438, 10.4], [2.151, 2.05, 10.198], [8.962, 1.618, 7.379], [5.197, 6.296, 0.531], [1.736, 7.961, 4.447], [6.846, 0.89, 8.928], [1.142, 5.012, 3.587], [10.836, 8.028, 8.625], [2.151, 10.808, 4.235], [10.752, 10.598, 9.492], [8.189, 7.493, 7.29], [1.203, 3.057, 1.743], [7.216, 5.219, 6.822], [8.698, 9.898, 7.793], [0.417, 9.434, 1.674], [3.423, 4.711, 9.874], [10.167, 7.116, 2.473], [6.471, 8.572, 5.685], [0.022, 6.325, 6.387], [8.996, 7.363, 4.703], [4.805, 7.872, 3.44], [3.924, 5.553, 3.525], [9.01, 2.832, 9.621], [10.029, 10.2, 5.052], [7.416, 10.707, 5.2], [7.257, 0.862, 2.729], [6.56, 5.827, 3.802], [5.025, 0.117, 4.126], [4.279, 0.041, 9.306], [3.29, 4.502, 1.341], [3.775, 2.039, 2.563], [9.529, 4.951, 4.33], [3.5, 3.839, 7.367], [4.792, 8.43, 8.171], [5.084, 5.548, 8.18], [7.711, 6.686, 1.227], [8.769, 9.45, 2.286], [9.223, 5.905, 9.198], [2.596, 7.96, 1.787], [8.142, 9.811, 10.247], [9.918, 2.53, 5.188], [0.597, 5.603, 10.615], [5.553, 0.003, 6.763], [1.628, 2.563, 4.399], [9.739, 7.956, 0.146], [2.882, 10.367, 1.301], [4.977, 6.23, 5.777], [0.601, 1.906, 7.05], [6.452, 3.051, 7.719], [5.653, 0.488, 0.436], [2.36, 6.281, 8.045], [9.741, 4.174, 7.3], [1.162, 3.944, 8.731], [4.924, 2.553, 9.903], [8.511, 1.132, 0.471], [6.201, 3.313, 1.762], [10.414, 1.311, 3.163], [6.625, 2.545, 5.216], [9.233, 4.379, 1.841], [1.758, 9.765, 7.797], [5.999, 8.769, 0.779], [4.098, 9.303, 5.58], [3.152, 1.092, 6.852]], "Si": [[3.501, 5.208, 8.335], [10.063, 2.681, 6.784], [1.848, 9.137, 0.989], [0.817, 9.363, 9.023], [5.106, 6.459, 4.17], [5.706, 10.034, 5.332], [9.942, 8.521, 1.633], [6.48, 7.268, 0.309], [5.473, 1.063, 9.786]], "Zr": [[0.373, 5.803, 8.371], [6.082, 7.185, 7.385], [3.708, 9.98, 7.507], [5.484, 4.121, 6.308], [5.184, 4.176, 0.197], [3.127, 9.099, 3.759], [5.751, 2.051, 3.295], [0.497, 0.836, 4.885], [8.551, 9.057, 5.941], [0.284, 6.643, 4.443], [10.598, 3.421, 3.296]]}}, "structure_relaxed_by_dft": {"cubic_cell_side_angstrom": 10.855, "positions_angstrom": {"Hf": [[7.997, 4.264, 8.653], [8.792, 8.226, 9.126], [2.862, 3.803, 3.289], [7.053, 1.312, 6.772], [1.72, 4.005, 10.829], [8.353, 6.01, 3.07], [8.94, 0.69, 9.394], [2.312, 2.296, 8.187], [7.336, 10.459, 1.1]], "Mg": [[9.622, 5.923, 0.349], [3.381, 1.375, 4.872], [8.819, 0.173, 3.618], [3.686, 6.402, 1.75], [4.412, 9.776, 0.078], [8.931, 5.805, 6.126], [2.367, 1.387, 1.296], [8.107, 3.079, 0.686]], "O": [[4.326, 3.213, 4.703], [6.935, 7.333, 9.586], [1.865, 8.947, 10.229], [7.041, 4.44, 10.38], [2.151, 2.029, 10.213], [8.959, 1.615, 7.378], [5.177, 6.279, 0.519], [1.748, 7.965, 4.412], [6.828, 0.882, 8.902], [1.146, 5.008, 3.595], [10.82, 8.009, 8.607], [2.151, 10.794, 4.223], [10.724, 10.568, 9.48], [8.199, 7.474, 7.272], [1.196, 3.054, 1.758], [7.214, 5.218, 6.827], [8.658, 9.897, 7.779], [0.414, 9.423, 1.656], [3.402, 4.713, 9.861], [10.152, 7.095, 2.463], [6.462, 8.551, 5.691], [0.02, 6.326, 6.372], [8.969, 7.349, 4.681], [4.828, 7.879, 3.441], [3.9, 5.567, 3.518], [9.002, 2.833, 9.609], [10.015, 10.175, 5.045], [7.406, 10.682, 5.18], [7.238, 0.852, 2.726], [6.538, 5.786, 3.793], [5.01, 0.109, 4.105], [4.245, 0.056, 9.261], [3.287, 4.47, 1.343], [3.749, 2.023, 2.586], [9.511, 4.94, 4.331], [3.506, 3.827, 7.354], [4.776, 8.41, 8.185], [5.082, 5.535, 8.178], [7.692, 6.688, 1.232], [8.741, 9.428, 2.278], [9.199, 5.9, 9.187], [2.578, 7.918, 1.765], [8.121, 9.792, 10.235], [9.899, 2.533, 5.192], [0.591, 5.588, 10.584], [5.534, 0.004, 6.744], [1.629, 2.563, 4.406], [9.719, 7.936, 0.14], [2.89, 10.325, 1.338], [4.978, 6.213, 5.776], [0.623, 1.904, 7.044], [6.462, 3.037, 7.695], [5.619, 0.493, 0.42], [2.351, 6.271, 8.015], [9.739, 4.176, 7.302], [1.18, 3.921, 8.711], [4.891, 2.563, 9.83], [8.471, 1.136, 0.473], [6.181, 3.288, 1.741], [10.398, 1.305, 3.174], [6.626, 2.537, 5.2], [9.207, 4.377, 1.838], [1.73, 9.761, 7.746], [5.971, 8.756, 0.772], [4.085, 9.279, 5.559], [3.146, 1.087, 6.825]], "Si": [[3.496, 5.202, 8.317], [10.062, 2.677, 6.788], [1.844, 9.109, 0.981], [0.82, 9.347, 8.994], [5.097, 6.455, 4.166], [5.69, 10.006, 5.316], [9.918, 8.502, 1.629], [6.461, 7.256, 0.307], [5.447, 1.069, 9.748]], "Zr": [[0.368, 5.78, 8.355], [6.085, 7.176, 7.392], [3.692, 9.942, 7.477], [5.483, 4.105, 6.294], [5.17, 4.166, 0.182], [3.139, 9.107, 3.708], [5.734, 2.043, 3.286], [0.506, 0.834, 4.903], [8.542, 9.038, 5.928], [0.292, 6.649, 4.434], [10.58, 3.414, 3.31]]}}, "run_times": ["melt and quench on the learned potential PET-MAD-S 1.6 (with VASP's single points, to correct its pressure), 6 runs (98 to 103 atoms): 5,741 to 18,118 s each on 4 vCPUs (AMD EPYC).", "r²SCAN+rVV10 relaxation in VASP, 6 runs (98 to 103 atoms): 280 to 866 s each on 16 vCPUs (AMD EPYC, Intel Xeon).", "r²SCAN response to a field in VASP, 4 runs (98 to 101 atoms): 1,260 to 2,669 s each on 16 vCPUs (AMD EPYC, Intel Xeon).", "r²SCAN+rVV10 force constants in VASP, 4 runs (98 to 101 atoms): 422 to 864 s each on 16 vCPUs (AMD EPYC).", "r²SCAN+rVV10 elastic constants in VASP, 6 runs (98 to 103 atoms): 694 to 1,711 s each on 16 vCPUs (AMD EPYC).", "HSE06 levels in VASP, 4 runs (98 to 101 atoms): 180 to 291 s each on 16 vCPUs (AMD EPYC).", "r²SCAN optical spectrum in VASP, 4 runs (98 to 101 atoms): 577 to 1,504 s each on 16 vCPUs (AMD EPYC)."]}